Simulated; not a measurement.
{"formula": "La2FeO5", "space_group": "Pnma", "property": "band gap", "method": {"name": "HSE06, without phonons or spin–orbit coupling", "program": "dft", "known_error": "In our tests on 44 magnetic insulators of 3d metals, HSE06 missed the measured gap, mostly an edge of absorption, by 0.7 eV on average, and was usually too wide."}, "notes": ["Those differ slightly, which adds to the error of any difference between the runs, and can by itself fail a check.", "The least direct gap is taken within one spin.", "HSE06's band edges were sought on its k-mesh, at points where the ground state's bands lie at or near their edges, and where its own levels pointed to a narrower gap. So a place that symmetry doesn't fix is usually taken from those bands, and is only rough.", "HSE06 can hold up moments and open a false gap in a compound that is really a metal, as many with one d electron or a mixed valence are.", "Coordinates of k are in the reciprocal axes of the conventional cell.", "The remaining notes are on the crystal's structure and ground state.", "r²SCAN+U can choose the wrong magnetic order, or give one to a crystal that really has none."], "caution": "The crystal's structure or ground state is in some doubt; see the notes after the results.", "structure": {"cell": {"a": 10.971, "b": 3.94, "c": 11.225}, "sites": [["La", "4c", 0.0762, 0.25, 0.2113], ["La", "4c", 0.1372, 0.25, 0.5644], ["Fe", "4c", 0.2121, 0.25, 0.8651], ["O", "4c", 0.0549, 0.25, 0.8077], ["O", "4c", 0.2106, 0.25, 0.0251], ["O", "4c", 0.245, 0.25, 0.3694], ["O", "4c", 0.2932, 0.25, 0.7235], ["O", "4c", 0.4817, 0.25, 0.0979]], "relaxed_in": "r²SCAN+U (U = 2.5 eV on Fe)", "starting_structure": "a calculated one from the Alexandria database"}, "values": {"band_gap_eV": 0.78, "gap_type": "indirect", "valence_top_at": "near k = (0, 0.29, 0.33)", "conduction_bottom_at": "Γ", "least_direct_gap_eV": 1.06, "least_direct_gap_at": "Γ", "sizes_of_the_largest_moments_within_atomic_spheres_μB": {"Fe": 3.2, "O": 0.22}}, "ground_state": {"method": "r²SCAN+U", "program": "dft", "energy_above_hull_meV_per_atom": 82, "band_gap_eV": 0.0, "magnetic_order": "ferromagnetic", "kind_of_order_is_decided_in_this_method": false}, "notes_on_the_results": {"notes": ["Both edges belong to the majority spin.", "The structure was relaxed as a metal's, since r²SCAN+U leaves it no gap.", "The remaining notes are on the crystal's structure and ground state.", "The magnetic order is undecided, since the lowest states are too close to rank with confidence.", "The ground state's Fermi level lies about 1.7 eV below a gap of about 0.6 eV, with 4 holes between them for every 32 atoms.", "The crystal comes out as a metal with its U, which suits insulators: a U favours moments, and an order of charges or orbitals that would open a gap can be missed."]}, "run_times": {"this_property": ["HSE06 single point with band energies, 2 runs (32 atoms, 32 k-points, bands at 4 k-points, spin-polarised): 75 s to 1.9 min each on 32 vCPUs (AMD EPYC).", "PBEsol+U single point, 2 runs (32 atoms, 6 k-points, spin-polarised): 14 to 20 s each on 4 vCPUs (Intel Xeon).", "PBEsol+U search for the lowest filling of the orbitals (32 atoms, 6 k-points, spin-polarised, light settings): 2.2 min on 4 vCPUs (Intel Xeon 6975P-C).", "HSE06 single point with band energies (32 atoms, 32 k-points, bands at 4 k-points, spin-polarised): 13 min on 32 vCPUs (AMD EPYC).", "Together these used 8.8 vCPU-hours."]}}